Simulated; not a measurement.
{"formula": "K2LiEuCl6", "space_group": "Fm-3m", "property": "Bader charges", "method": {"name": "r²SCAN+rVV10, with Bader's analysis of the density", "program": "our DFT code", "known_error": "In our tests on over 100 crystals, our DFT code's and VASP's mean charges of an element differed by 0.01 e in the median, and by about 0.3 e at most, in perchlorates, where our DFT code's match a calculation with all the electrons."}, "notes": ["A Bader charge is not an oxidation state: in a salt it's usually smaller, and in an alloy it also counts how the atoms share the space.", "Our own script averages the atoms' charges, and gives any maximum of the density on a bond between two like atoms of a non-metal or metalloid to those atoms.", "The remaining notes are on the crystal's structure and ground state.", "r²SCAN puts Eu's filled 4f levels too high, which narrows the gap of a compound of divalent Eu or closes it, and its volume can be 5% too small. It also binds trivalent Eu too weakly, by about 0.6 eV for each Eu atom beyond its usual error, in our test against measurement.", "Beside the open 4f shell of trivalent Ce, Eu or Yb, the gap in r²SCAN+rVV10 usually opens at the 4f levels, and was 4 to 8 times too narrow in our tests on five oxides.", "r²SCAN+rVV10 can choose the wrong magnetic order, or give one to a crystal that really has none."], "caution": "The crystal's structure or ground state is in some doubt; see the notes after the results.", "values": {"mean_charges_e": {"K": 0.9, "Li": 0.91, "Eu": 1.98, "Cl": -0.78}, "mean_basin_volumes_Å3": {"K": 24.3, "Li": 3.4, "Eu": 16.2, "Cl": 33.8}}, "structure": {"cell": {"a": 10.273}, "sites": [["K", "8c", 0.25, 0.25, 0.25], ["Li", "4a", 0, 0, 0], ["Eu", "4b", 0.5, 0.5, 0.5], ["Cl", "24e", 0.2422, 0, 0]], "relaxed_in": "r²SCAN+rVV10", "starting_structure": "a calculated one from the Materials Project"}, "ground_state": {"method": "r²SCAN+rVV10", "program": "our DFT code", "energy_above_hull_meV_per_atom": 73, "magnetic_order": "ferromagnetic", "kind_of_order_is_decided_in_this_method": false}, "notes_on_the_results": {"notes": ["The remaining notes are on the crystal's structure and ground state.", "Its Eu has a moment of about 6 μB, which marks it as trivalent, or nearly so. The real trivalent ion has no moment in its ground state, since its orbital moment, which is left out here, cancels its spin. r²SCAN+rVV10 also puts its one empty majority-spin 4f level at or just above the Fermi level, which closes any real gap or makes it far too narrow.", "The magnetic order is undecided, since the lowest states are too close to rank with confidence. The spins lie 7.2 Å or more apart and hardly couple, so they would be paramagnetic at all but the lowest temperatures.", "A distortion to a lower symmetry strains the crystal by up to 1.5% and shifts atoms by up to 0.08 Å, which is averaged out in the structure that is given."]}, "run_times": {"this_property": ["Our DFT code, r²SCAN+rVV10 single point with Bader charges (10 atoms, 5×5×5 k-mesh, spin-polarised): 83 s on 4 vCPUs (Intel Xeon)."]}}